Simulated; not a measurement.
{"formula": "AgBr4Cl", "space_group": "P-1", "property": "orbital make-up of the electronic states", "method": {"name": "r²SCAN+rVV10, with Löwdin's projections of the states", "program": "our DFT code", "known_error": "In our tests on 61 crystals, our DFT code and VASP agreed within 0.05 eV on a centre and 1 point on a share nine times in ten, but another choice of orbitals often changes a share by 10 to 60% of itself, and typically moves a centre by 0.1 eV, or by 0.3 for an early metal's d and 0.7 for a metal's p."}, "notes": ["Our DFT code projects the states on free atoms' orbitals, made orthogonal by Löwdin's method, and our own script averages over energy, so counts and shares are approximate.", "A shell's centre is the mean energy of the middle 80% of its filled states, over all its element's atoms, and its marks are the means around their 10% and 90% points. Its count includes its share of the bonds, so a formally empty shell has one too.", "Energies are from the valence-band top, and states are counted down to −12 eV, or −17 for Br 4p and Cl 3p. A shell may have gaps between its marks, so its centre is a mean and needn't be a level. Weight in a distant band can pull a mark far out, and the centre too.", "The shares of the highest filled and the lowest empty state are means over any states that are degenerate with them. Those within 0.3 eV can differ, since a flatter band nearby can outweigh that state.", "The rest of the states lies in shells that aren't named, such as most elements' outer s, or in no orbital, as between the atoms. Most metals' empty p shells aren't projected on, so their neighbours' counts and shares take in part of that weight.", "These states are calculated without spin–orbit coupling, which would split Br 4p.", "The remaining notes are on the crystal's structure and ground state.", "r²SCAN+rVV10 puts Cu's and Ag's filled d levels too high, so such a compound's gap is typically 1 to 2 eV too narrow, and can close."], "caution": "The crystal's structure or ground state is in some doubt; see the notes after the results.", "values": {"filled_shells": {"Ag 4d": {"electrons_per_atom": 9.9, "centre_eV": -2.36, "lower_mark_eV": -3.6, "upper_mark_eV": -0.8}, "Br 4p": {"electrons_per_atom": 5.1, "centre_eV": -2.72, "lower_mark_eV": -5.4, "upper_mark_eV": -0.7}, "Cl 3p": {"electrons_per_atom": 5.2, "centre_eV": -2.89, "lower_mark_eV": -5.6, "upper_mark_eV": -1.2}}, "shares_within_0.3_eV_of_the_valence_band_top_percent": {"Br 4p": 63, "Ag 4d": 32, "Cl 3p": 3, "the rest": 1}, "shares_within_0.3_eV_of_the_conduction_band_bottom_percent": {"Br 4p": 73, "Cl 3p": 18, "Ag 4d": 1, "the rest": 8}, "shares_of_the_highest_filled_state_percent": {"Br 4p": 61, "Ag 4d": 33, "Cl 3p": 4, "the rest": 2}, "shares_of_the_lowest_empty_state_percent": {"Br 4p": 67, "Cl 3p": 23, "Ag 4d": 1, "the rest": 9}}, "structure": {"cell": {"a": 5.557, "b": 8.069, "c": 8.274, "alpha": 103.3, "beta": 93.48, "gamma": 102.48}, "sites": [["Ag", "2i", 0.2027, 0.3242, 0.0592], ["Br", "2i", 0.1575, 0.051, 0.7768], ["Br", "2i", 0.2441, 0.1413, 0.3077], ["Br", "2i", 0.297, 0.6769, 0.9957], ["Br", "2i", 0.2901, 0.6544, 0.3134], ["Cl", "2i", 0.2974, 0.6329, 0.5884]], "relaxed_in": "r²SCAN+rVV10", "starting_structure": "a calculated one from the Alexandria database"}, "ground_state": {"method": "r²SCAN+rVV10", "program": "our DFT code", "energy_above_hull_meV_per_atom": 70, "magnetic_order": "none"}, "notes_on_the_results": {"notes": ["The remaining notes are on the crystal's structure and ground state.", "The crystal's relaxation moved far from the starting structure.", "The crystal's strongest bonds, judged by their lengths, formed layers before its relaxation, and now form a three-dimensional network."]}, "run_times": {"this_property": ["Our DFT code, r²SCAN+rVV10 single point with density of states (12 atoms, 80 k-points, 616-point k-mesh for the density of states): 86 s on 16 vCPUs (Intel Xeon)."]}}